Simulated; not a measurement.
{"formula": "Rb2IrNb3O12", "space_group": "R-3m", "property": "plasma frequency and Fermi velocity", "method": {"name": "r²SCAN", "program": "The DFT code and BoltzTraP2 26.3.1", "known_error": "In our tests on 28 metals, its plasma frequencies missed the measured ones by 13% in the median and were mostly too high, most of all in the magnets Fe and FeSn, at 1.7 and 2.6 times the measured."}, "notes": ["BoltzTraP2 interpolated the bands from 231 irreducible k-points. The sums over the Fermi surface are at 300 K, without spin–orbit coupling. The plasma frequency is Drude's, unscreened. All electrons are taken to have one mean free path λ, which isn't calculated. Correlations that make electrons heavier are left out.", "These are the figures of the magnetic order that is given, and can change much with that order.", "The remaining notes are on the crystal's structure and ground state.", "Without a U, r²SCAN can turn an insulating oxide or halide with moments into a metal.", "The magnetic orders were compared without spin–orbit coupling, which is strong on Ir, and can change which is lowest.", "r²SCAN can give a metal moments that are too large, or that the real one lacks, and can choose the wrong order."], "caution": "The crystal's structure or ground state is in some doubt; see the notes after the results.", "values": {"plasma_frequency_eV": 0.79, "rms_fermi_velocity_1e5_m_per_s": 1.12, "resistivity_times_mean_free_path_1e-16_ohm_m2": 90.0, "lowest_plasma_frequency_eV": 0.63, "highest_plasma_frequency_eV": 1.05, "resistivity_times_mean_free_path_along_best_axis_1e-16_ohm_m2": 52.2, "resistivity_times_mean_free_path_along_worst_axis_1e-16_ohm_m2": 141, "spin_polarisation_of_current_percent": 100}, "structure": {"cell": {"a": 7.379, "c": 17.891}, "sites": [["Rb", "6c", 0, 0, 0.3826], ["Ir", "3a", 0, 0, 0], ["Nb", "9d", 0.5, 0, 0.5], ["O", "18h", 0.1209, 0.8791, 0.94], ["O", "18h", 0.1254, 0.8746, 0.1884]], "relaxed_in": "r²SCAN", "starting_structure": "a calculated one from the Alexandria database"}, "ground_state": {"method": "r²SCAN", "program": "dft", "energy_above_hull_meV_per_atom": 40, "magnetic_order": "ferromagnetic"}, "notes_on_the_results": {"notes": ["The plasma frequency is 0.63 eV in the ab plane and 1.05 along c, with a root mean square of 0.79.", "The resistivity times λ is 141 × 10⁻¹⁶ Ω m² in the ab plane and 52.2 along c, with a harmonic mean of 90.0.", "The mean plasma frequency is 0.79 eV for the majority spin and 0.00 eV for the minority spin, which add in squares. In these sums the two spins have 0.30 and 0.00 states per eV and atom. With one relaxation time, the current's spin polarisation is 100%, in favour of the majority spin.", "The remaining notes are on the crystal's structure and ground state.", "The Ir ions lie on a symmetry axis and, by a rough count from the net moment, may have their d level partly filled. Uniform strains that split it led to no clearly lower state, but no run started from a Jahn–Teller distortion that alternates from ion to ion. So r²SCAN could have missed a gap that needs such a distortion, or an order of the orbitals or charges.", "The ground state's Fermi level lies about 0.2 eV below a gap of about 0.4 eV, with 1 hole between them for every 18 atoms.", "Spin–orbit coupling takes the ground state's density of states at the Fermi level from 0.32 to 0.16 per eV per atom."]}, "run_times": {"this_property": ["r²SCAN single point with band energies, 5 runs (18 atoms, 8×8×8 k-mesh, spin-polarised): from 27 s (bands at 44 k-points) to 2.7 min (bands at 320 k-points) on 16 vCPUs (Intel Xeon), summing to 5.6 min.", "BoltzTraP2, band interpolation and Boltzmann transport, 3 runs (18 atoms, 3 bands): from 3 s (44 irreducible k-points) to 3 s (231 irreducible k-points) on 4 vCPUs (AMD EPYC), summing to 9 s.", "Together these used 90 vCPU-minutes."]}}